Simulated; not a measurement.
{"formula": "GeVTe4", "space_group": "Cmc2_1", "property": "band gap", "method": {"name": "HSE06, without phonons or spin–orbit coupling, but for the values that name the coupling", "program": "dft", "known_error": "In our tests on 44 magnetic insulators of 3d metals, HSE06 missed the measured gap, mostly an edge of absorption, by 0.7 eV on average, and was usually too wide."}, "notes": ["Whether the gap is direct is judged in the zone of the magnetic cell, which is twice as large as the crystal's primitive cell and folds its bands.", "HSE06 can open a false gap in a magnetic chalcogenide, pnictide or intermetallic compound of V, Cr, Fe, Co or Ni that is really a metal, or make a real gap far too wide: in one of our tests three times the measured one.", "That is with the moments along c, and is only an estimate, since a magnet's band edges may be other states in the two methods.", "The remaining notes are on the crystal's structure and ground state.", "r²SCAN+rVV10 can choose the wrong magnetic order, or give one to a crystal that really has none."], "structure": {"cell": {"a": 3.937, "b": 15.878, "c": 10.725}, "sites": [["Ge", "4a", 0, 0.2319, 0], ["V", "4a", 0, 0.3432, 0.1836], ["Te", "4a", 0, 0.0273, 0.7183], ["Te", "4a", 0, 0.1067, 0.4988], ["Te", "4a", 0, 0.2733, 0.7563], ["Te", "4a", 0, 0.3781, 0.4538]], "relaxed_in": "r²SCAN+rVV10", "starting_structure": "a calculated one from the Open Quantum Materials Database"}, "values": {"band_gap_eV": 0.7, "gap_type": "direct", "least_direct_gap_eV": 0.7, "band_gap_with_spin_orbit_eV": 0.6}, "ground_state": {"method": "r²SCAN+rVV10", "program": "dft", "energy_above_hull_meV_per_atom": 64, "band_gap_eV": 0.5, "band_gap_with_spin_orbit_eV": 0.4, "magnetic_order": "antiferromagnetic"}, "notes_on_the_results": {"notes": ["The gap with spin–orbit coupling is HSE06's, less the 0.10 eV that the coupling takes from the gap in r²SCAN+rVV10 on this structure."]}, "run_times": {"this_property": ["HSE06 single point with band energies (24 atoms, 12 k-points, bands at 6 k-points, spin-polarised): 59 s on 32 vCPUs (AMD EPYC).", "PBEsol+U single point, 5 runs (24 atoms, 6 k-points, spin-polarised): 13 to 23 s each on 4 vCPUs (AMD EPYC), summing to 98 s.", "PBEsol+U search for the lowest filling of the orbitals (24 atoms, 6 k-points, spin-polarised, light settings): 57 s on 4 vCPUs (AMD EPYC).", "HSE06 single point (24 atoms, 12 k-points, spin-polarised): 64 s on 32 vCPUs (AMD EPYC).", "Together these used 76 vCPU-minutes."]}}